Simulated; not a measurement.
{"formula": "Li5MnH8", "space_group": "Cmmm", "property": "Bader charges", "method": {"name": "r²SCAN, with Bader's analysis of the density", "program": "our DFT code", "known_error": "In our tests on over 100 crystals, our DFT code's and VASP's mean charges of an element differed by 0.01 e in the median, and by about 0.3 e at most, in perchlorates, where our DFT code's match a calculation with all the electrons."}, "notes": ["Sites are numbered by element in the order of the structure's list, and are given only where an element's atoms differ by 0.05 e or more.", "A Bader charge is not an oxidation state: in a salt it's usually smaller, and in an alloy it also counts how the atoms share the space.", "Our own script averages the atoms' charges, and gives any maximum of the density on a bond between two like atoms of a non-metal or metalloid to those atoms.", "The remaining notes are on the crystal's structure and ground state.", "r²SCAN can choose the wrong magnetic order, or give one to a crystal that really has none."], "caution": "The crystal's structure or ground state is in some doubt; see the notes after the results.", "structure": {"cell": {"a": 5.524, "b": 7.844, "c": 5.69}, "sites": [["Li", "2a", 0, 0, 0], ["Li", "8m", 0.25, 0.25, 0.2417], ["Mn", "2d", 0, 0, 0.5], ["H", "4i", 0, 0.2503, 0], ["H", "4j", 0, 0.2093, 0.5], ["H", "8o", 0.2064, 0, 0.2904]], "relaxed_in": "r²SCAN", "starting_structure": "a calculated one, made by putting other elements into a structure from the Materials Project or the Crystallography Open Database and relaxing it with the learned potential PET-OMat"}, "values": {"mean_charges_e": {"Li": 0.88, "Mn": 0.92, "H": -0.66}, "charges_of_unlike_sites_e": {"H1": -0.86, "H2": -0.62, "H3": -0.59}, "mean_basin_volumes_Å3": {"Li": 3.5, "Mn": 11.2, "H": 11.8}}, "ground_state": {"method": "r²SCAN", "program": "our DFT code", "energy_above_hull_meV_per_atom": 27, "magnetic_order": "antiferromagnetic"}, "notes_on_the_results": {"notes": ["The remaining notes are on the crystal's structure and ground state.", "Without a U, the gap in r²SCAN of a compound with moments on an open d shell can be several times too narrow."]}, "run_times": {"this_property": ["Our DFT code, r²SCAN single point with Bader charges (28 atoms, 180 k-points, spin-polarised): 13 s on 16 vCPUs (Intel Xeon)."]}}